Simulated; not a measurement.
{"formula": "K3ZnCl5", "space_group": "I4/mcm", "property": "Bader charges", "method": {"name": "r²SCAN+rVV10, with Bader's analysis of the density", "program": "our DFT code", "known_error": "In our tests on over 100 crystals, our DFT code's and VASP's mean charges of an element differed by 0.01 e in the median, and by about 0.3 e at most, in perchlorates, where our DFT code's match a calculation with all the electrons."}, "notes": ["Sites are numbered by element in the order of the structure's list, and are given only where an element's atoms differ by 0.05 e or more.", "A Bader charge is not an oxidation state: in a salt it's usually smaller, and in an alloy it also counts how the atoms share the space.", "Our own script averages the atoms' charges, and gives any maximum of the density on a bond between two like atoms of a non-metal or metalloid to those atoms.", "The remaining notes are on the crystal's structure and ground state.", "The gap of a halide in r²SCAN+rVV10 is typically 25 to 35% too narrow, by our tests."], "values": {"mean_charges_e": {"K": 0.87, "Zn": 1.16, "Cl": -0.75}, "charges_of_unlike_sites_e": {"Cl1": -0.85, "Cl2": -0.73}, "mean_basin_volumes_Å3": {"K": 20.8, "Zn": 12.1, "Cl": 32.9}}, "structure": {"cell": {"a": 8.308, "c": 13.858}, "sites": [["K", "4a", 0, 0, 0.25], ["K", "8h", 0.1583, 0.6583, 0], ["Zn", "4b", 0, 0.5, 0.25], ["Cl", "4c", 0, 0, 0], ["Cl", "16l", 0.1507, 0.6507, 0.3501]], "relaxed_in": "r²SCAN+rVV10", "starting_structure": "a calculated one from the Alexandria database"}, "ground_state": {"method": "r²SCAN+rVV10", "program": "our DFT code", "energy_above_hull_meV_per_atom": 0, "magnetic_order": "none"}, "run_times": {"this_property": ["Our DFT code, r²SCAN+rVV10 single point with Bader charges (18 atoms, 5×5×5 k-mesh): 9 s on 16 vCPUs (Intel Xeon)."]}}